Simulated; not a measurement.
{"formula": "Cs3Ce2AcSe6", "space_group": "C2/m", "property": "effective masses", "method": {"name": "r²SCAN+rVV10 without spin–orbit coupling or phonons, as the bare bands' conductivity masses, averaged over each edge's carriers at 300 K", "program": "The DFT code and BoltzTraP2 26.3.1"}, "notes": ["A carrier's mass is the harmonic mean over directions.", "The distance to the next band is the least at one k-point, among the states within 0.1 eV of the edge.", "Spin–orbit coupling on its heavy atoms can change the masses markedly.", "The moments are held in their order, which a real crystal may have lost at 300 K. Another order, even of nearly the same energy, can halve or double a heavy mass.", "Values are capped at 50 mₑ. A heavier mass is only rough, and the interpolation's noise can make it far too light.", "Coordinates of k are in the reciprocal axes of the conventional cell.", "The remaining notes are on the crystal's structure and ground state.", "r²SCAN leaves the 4f electron of trivalent Ce at the Fermi level, which can make an insulator a metal. A partly filled 4f shell has several states in r²SCAN, and a calculation can end in one that is up to 0.1 eV per atom above the lowest.", "r²SCAN+rVV10 can choose the wrong magnetic order, or give one to a crystal that really has none."], "caution": "Some of these results are doubtful; see the notes after them.", "values": {"electron_mass_mₑ": 10, "electron_masses_by_direction_mₑ": {"at 7° from a": 9.1, "along b": 9.1, "at 7° from the normal to the ab plane": 13}, "electron_density_of_states_mass_mₑ": 7.6, "effective_density_of_conduction_states_at_300_K_per_cm3": 5.2e+20, "conduction_bottom_at": "zone-boundary point k = (0, 1, 0)", "distance_to_the_next_conduction_band_of_its_spin_eV": 0.0, "hole_mass_mₑ": "over 50", "hole_masses_by_direction_mₑ": {"normal to the bc plane": "over 50", "along b": "over 50", "along c": "over 50"}, "hole_density_of_states_mass_mₑ": 30, "effective_density_of_valence_states_at_300_K_per_cm3": 4e+21, "valence_top_at": "Γ", "distance_to_the_next_valence_band_of_its_spin_eV": 1.54}, "structure": {"cell": {"a": 7.744, "b": 13.411, "c": 8.717, "beta": 107.23}, "sites": [["Cs", "2a", 0, 0, 0], ["Cs", "4g", 0, 0.3352, 0], ["Ce", "4h", 0, 0.1668, 0.5], ["Ac", "2d", 0, 0.5, 0.5], ["Se", "4i", 0.221, 0, 0.6933], ["Se", "8j", 0.2365, 0.3283, 0.6942]], "relaxed_in": "r²SCAN+rVV10", "starting_structure": "a calculated one from the Alexandria database"}, "ground_state": {"method": "r²SCAN+rVV10", "program": "dft", "energy_above_hull_meV_per_atom": 3, "magnetic_order": "antiferromagnetic"}, "notes_on_the_results": {"notes": ["The valence band comes within 0.02 eV of its top at the zone-boundary point k = (0, 1, 0) too.", "Holes, whose edge lies at Γ: 3400 mₑ normal to the bc plane, 4200 along b and 4500 along c, with a harmonic mean of 4000. Their band comes within 0.02 eV of that edge at the zone-boundary point k = (0, 1, 0), where the gap counts as direct. Their density-of-states mass, with all bands and valleys, is 29.6 mₑ. At the edge's own wavevector, the next band of its spin lies 1.54 eV lower. Among the states within 0.1 eV of the edge, that vertical distance is no smaller.", "HSE06 puts a band edge in another valley, so the masses may differ from these.", "The gap of these bands, 1.03 eV, is well under HSE06's, 3.01, so their edges may be other states than the real ones, or have other shapes.", "The conduction band may be cerium's 4f, which r²SCAN misplaces.", "The remaining notes are on the crystal's structure and ground state.", "Beside the open 4f shell of trivalent Ce, the gap in r²SCAN+rVV10 usually opens at the 4f levels, and one of this size was typically a third of HSE06's in our tests."], "on_the_method": {"known_error": "We have no test on magnets or on bands as narrow as its electrons' and holes', whose masses depend strongly on the functional, and whose real carriers often hop as small polarons."}}, "run_times": {"this_property": ["r²SCAN+rVV10 single point with band energies, 5 runs (12 atoms, 100 k-points, spin-polarised): from 2.0 min (bands at 46 k-points) to 6.0 min (bands at 260 k-points) on 16 vCPUs (Intel Xeon), summing to 25 min.", "BoltzTraP2, band interpolation and Boltzmann transport (12 atoms, 14 bands, 492 irreducible k-points): 9 s on 4 vCPUs (AMD EPYC).", "Together these used 6.6 vCPU-hours."]}}